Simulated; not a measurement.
{"formula": "Cu3Ag", "space_group": "C2/m", "property": "optical response and colour of a metal", "method": {"name": "r²SCAN", "program": "dft", "known_error": "In our tests on 21 metals, its reflectance near 633 nm missed the measured one by 4 percentage points in the median, but by 19 to 28 in copper, TiN and AuAl₂, and in an earlier test by 38 in VN."}, "notes": ["The spectrum is that of independent particles, without local fields or spin–orbit coupling. The free electrons' damping isn't calculated, but taken as 0.1 eV. The transitions between bands are smeared by 0.1 eV, and their lifetimes, which would smooth peaks and dips, are left out.", "A reflectance is a flat surface's at normal incidence, and the colour is that of its mirror reflection in daylight. They and ε are means over polarisations. The film is free-standing and has that mean ε, and the sunlight is AM1.5G. The sphere is far smaller than the wavelength, and a value for a range is a mean over photon energy.", "r²SCAN puts the filled d bands of Cu and Ag too high, so any transitions from them begin too low, in a true metal by some tenths of an eV.", "The lowest plasmon is taken as the first energy at which ε₁ rises through zero with an ε₂ under 2, or under 5 if that zero is sharp."], "caution": "The crystal's structure or ground state is in some doubt; see the notes after the results.", "values": {"unscreened_plasma_energy_of_free_electrons_eV": 8.41, "least_unscreened_plasma_energy_over_polarisations_eV": 8.3, "polarisation_of_plasmon_and_onset": "none, as they are those of the mean ε", "lowest_plasmon_eV": null, "interband_onset_eV": null, "reflectance_percent": {"450 nm": 56, "550 nm": 67, "633 nm": 76, "650 nm": 79}, "permittivity_at_633_nm": {"ε1": -11, "ε2": 6.1}, "interband_ε2": {"0.5 eV": 27, "0.75 eV": 6.6, "1 eV": 2.5, "1.25 eV": 1.2, "1.5 eV": 0.74, "2 eV": 5.6, "3 eV": 6.2, "5 eV": 5.1}, "plasmonic_quality_−ε1/ε2_at_633_nm": 1.8, "colour_CIELAB": {"L*": 86, "a*": 2, "b*": 10, "C*": 10}, "sunlight_absorbed_by_an_opaque_piece_percent": 18, "daylight_through_a_10_nm_film_percent": 44, "width_of_hyperbolic_range_eV": 0.0, "absorption_of_a_small_sphere_in_water_um2_per_um3": {"400 to 700 nm": 31, "700 to 1350 nm": 0.86}, "mean_interband_ε2_from_800_to_2500_nm": 5.1}, "structure": {"cell": {"a": 17.12, "b": 2.682, "c": 4.534, "beta": 93.01}, "sites": [["Cu", "2a", 0, 0, 0], ["Cu", "2d", 0, 0.5, 0.5], ["Cu", "4i", 0.1214, 0, 0.3649], ["Cu", "4i", 0.2559, 0, 0.7347], ["Ag", "4i", 0.3723, 0, 0.1367]], "relaxed_in": "r²SCAN", "starting_structure": "a calculated one from the Open Quantum Materials Database"}, "ground_state": {"method": "r²SCAN", "program": "dft", "energy_above_hull_meV_per_atom": 109, "magnetic_order": "none"}, "notes_on_the_results": {"notes": ["The free electrons' plasma energy is 8.41 eV (8.5 at 37° from c, 8.4 along b and 8.3 at 34° from a). The mean ε₁ first rises through zero at 8.85 eV, but with an ε₂ of 2.1 that is too damped to count as a plasmon. With such a loss a zero counts only if its width is under a fifth of its energy, and this one's width is 8.75 eV. The mean ε has no plasmon up to 22 eV.", "Up to 8 eV, the mean ε₂ of the transitions between bands has local peaks of 6.6 at 2.4 eV and 7.1 at 4.4 eV. It is already over 1 at 0.3 eV, the lowest energy that is looked at, so no onset is given. But it falls under 1 higher up. Counting only energies below 5 eV, it stays there longest from 1.34 eV, and that stretch ends at 1.64 eV.", "At 633 nm, depending on the polarisation, the reflectance runs from 75 to 77%, a contrast of 2 points.", "Between 0.5 and 5 eV, a small sphere of it in water absorbs with its most prominent peak at 3.68 eV, where its cross-section for each volume is 64 μm² per μm³ and ε is −1.7 + 5.3i for the polarisation that absorbs most. By 5 eV that cross-section has risen further, to 102. The sphere's plasmon needs ε₁ near −3.5 and a small ε₂.", "The remaining notes are on the crystal's structure and ground state.", "Another structure of this formula, one from OQMD in space group P4/nmm, lies 51 meV per atom below the crystal."]}, "run_times": {"this_property": ["r²SCAN single point with independent-particle optics (8 atoms, 640 k-points, 320-point k-mesh for the optics, 113 bands, k·p interpolation between the k-points): 3.6 min on 4 vCPUs (Intel Xeon)."]}}